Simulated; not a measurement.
{"formula": "PuAgAsO", "space_group": "P4/nmm", "property": "magnetic ground state among collinear orders", "method": {"name": "r²SCAN", "program": "dft", "known_error": "On compounds of Ce, Yb and the actinides in our tests, it told rightly whether a magnet has a net moment or is an antiferromagnet in 29 of 41, and gave moments to 30 of 43 that have no magnetic order."}, "notes": ["The moments are spins alone, and a site's is that within a sphere whose radius is about 0.4 of its atom's shortest bond.", "The values with spin–orbit coupling rest on a further run, with no atom moved and the spins started along c. All the others leave it out. A small change in an actinide's spin doesn't show that the coupling matters little.", "A partly filled 5f shell has several states in r²SCAN, and a calculation can end in one that is up to 0.1 eV per atom above the lowest, with another gap and another ranking of the magnetic orders. In our tests, r²SCAN's volumes for metals with moments on plutonium ran from 6% too small to 10% too large.", "The moments on plutonium are the spins alone, without the orbital moment, which opposes the spin and is usually as large or larger. The real moments on plutonium, and their order, may be quite different, and in many such metals they vanish. With five 5f electrons plutonium's real moment is about 1 μB at most, and with six it is zero, so a larger spin here doesn't mean a larger real moment.", "DFT can miss strong correlation in the 5f bands of plutonium, so the real states at the Fermi level may be quite different.", "r²SCAN can give a metal moments that are too large, or that the real one lacks, and can choose the wrong order."], "caution": "Some of these results are doubtful; see the notes after them.", "structure": {"origin_choice": 2, "cell": {"a": 3.961, "c": 9.014}, "sites": [["Pu", "2c", 0.25, 0.25, 0.3636], ["Ag", "2a", 0.75, 0.25, 0], ["As", "2c", 0.25, 0.25, 0.7952], ["O", "2b", 0.75, 0.25, 0.5]], "relaxed_in": "r²SCAN", "starting_structure": "a calculated one from the Open Quantum Materials Database"}, "values": {"magnetic_order": "antiferromagnetic", "kind_of_order_is_decided_in_this_method": false, "net_moment_μB_per_formula_unit": 0.0, "site_moments_μB": {"Pu": [4.04, -4.04], "As": [0.06, -0.06], "O": [0.06, -0.06, 0.0]}, "with_spin_orbit": {"sizes_of_spin_moments_μB": {"Pu": 3.83}}, "without_it_on_the_same_k_points": {"sizes_of_spin_moments_μB": {"Pu": 4.03}}, "list_of_orders_from_another_structure_or_filling": [{"order": "the ground state's order (spins opposed in 1/4 of the Pu–Pu pairs at 3.72 Å, half at 3.97 Å and 1/4 at 7.13 Å)", "energy_meV_per_magnetic_atom": -142}, {"order": "spins opposed in half of the Pu–Pu pairs at 3.72 Å, half at 3.97 Å and half at 7.13 Å", "energy_meV_per_magnetic_atom": -120}, {"order": "spins opposed in half of the Pu–Pu pairs at 3.72 Å, all at 3.97 Å and half at 7.13 Å", "energy_meV_per_magnetic_atom": -2.9}, {"order": "spins opposed in none of the Pu–Pu pairs at 3.72 Å, none at 3.97 Å and all at 7.13 Å", "energy_meV_per_magnetic_atom": -0.9}, {"order": "parallel spins", "energy_meV_per_magnetic_atom": 0}, {"order": "spins opposed in all of the Pu–Pu pairs at 3.72 Å, none at 3.97 Å and all at 7.13 Å", "energy_meV_per_magnetic_atom": 51}]}, "ground_state": {"method": "r²SCAN", "program": "dft", "energy_above_hull_meV_per_atom": 35}, "notes_on_the_results": {"notes": ["By their coarse meshes of k-points, the list's energies can be several meV off.", "The magnetic order is undecided, since the lowest states are too close to rank with confidence. One of them has a net moment of 4.2 μB per formula unit, and the values are for another. Spins are opposed in 1/4 of the Pu–Pu pairs at 3.73 Å and in half at 3.96 Å. The spins form (110) layers 2.8 Å apart, two up and two down.", "This is the lowest state found from seven collinear starts. The list's distances and energies, per Pu, are from rougher runs with fewer k-points, on the structure to which parallel spins first relaxed. With the two compared states relaxed and with the full k-points, this state lies 3.2 meV per Pu below parallel spins. The list leaves out further states, from +61 up.", "Parallel spins gain 142 meV per Pu by a distortion that changes the crystal's symmetry, to which an opposed order led, and the comparison allows for that. Much of that gain may come from another filling of the f orbitals, and not from the atoms' moves.", "In its magnetic order, a distortion shifts atoms by up to 0.01 Å, which is averaged out in the structure that is given.", "The list is from before parallel spins gained 142 meV per Pu, so its differences hold much of that gain, and aren't couplings of the spins.", "Spin–orbit coupling takes the ground state's density of states at the Fermi level from 0.38 to 0.50 per eV per atom."]}}